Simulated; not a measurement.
{"formula": "Mg3AsN", "space_group": "P4/mbm", "property": "electric field gradients and quadrupole couplings", "method": {"name": "r²SCAN", "program": "dft", "known_error": "In our tests on 74 crystals, 83 quadrupole couplings of various elements lay typically 10% from the measured ones, and within 25% four times in five, though small ones can be far off."}, "notes": ["The gradients are for atoms at rest. Vzz is the tensor's principal value of largest size. A coupling is the size of eQVzz/h, for the isotope's tabulated quadrupole moment Q (Stone, IAEA, INDC(NDS)-0833, 2021). A site's number counts its element's sites in the structure's order.", "The remaining notes are on the crystal's structure and ground state.", "The gap in r²SCAN is typically 20 to 30% too narrow, by our tests."], "values": {"sites": {"Mg1": {"Vzz_1e21_V_per_m2": -4.62, "asymmetry": 0.0, "isotope": "25Mg", "quadrupole_coupling_size_MHz": 22.2, "highest_NQR_line_MHz": 6.67}, "Mg2": {"Vzz_1e21_V_per_m2": -4.5, "asymmetry": 0.01, "isotope": "25Mg", "quadrupole_coupling_size_MHz": 21.6, "highest_NQR_line_MHz": 6.49}, "As": {"Vzz_1e21_V_per_m2": -0.77, "asymmetry": 0.54, "Vzz_axis": "at right angles to c", "isotope": "75As", "quadrupole_coupling_size_MHz": 5.76, "highest_NQR_line_MHz": 3.01}, "N": {"Vzz_1e21_V_per_m2": -0.041, "asymmetry": 0.0, "isotope": "14N", "quadrupole_coupling_size_MHz": 0.02, "highest_NQR_line_MHz": 0.015}}}, "structure": {"cell": {"a": 5.942, "c": 4.213}, "sites": [["Mg", "2a", 0, 0, 0], ["Mg", "4h", 0.2289, 0.7289, 0.5], ["As", "2d", 0, 0.5, 0], ["N", "2b", 0, 0, 0.5]], "relaxed_in": "r²SCAN", "starting_structure": "a calculated one from the Open Quantum Materials Database"}, "ground_state": {"method": "r²SCAN", "program": "dft", "energy_above_hull_meV_per_atom": 0, "magnetic_order": "none"}, "notes_on_the_results": {"notes": ["By Löwdin's projections, As's p orbital along the axis of Vzz holds 1.69 electrons, and the two across it 1.68 each on average. These counts move charge from anions to cations, so they compare only between sites with like neighbours, and to about 0.03 electron. In our tests an imbalance of under 0.2 electron followed the gradient poorly."]}, "run_times": {"this_property": ["r²SCAN single point with electric field gradients (10 atoms, 250 k-points): 8 s on 4 vCPUs (AMD EPYC).", "r²SCAN single point (10 atoms, 250 k-points): 11 s on 4 vCPUs (AMD EPYC).", "Together these used 76 vCPU-seconds."]}}